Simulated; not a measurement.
{"formula": "Mg6SnO8", "space_group": "Fm-3m", "property": "shifts of the vibrations at Γ with pressure", "method": {"name": "harmonic modes at Γ, from force constants by perturbation theory in r²SCAN, in cells with 2% less and more volume, with the shape and atoms relaxed", "program": "The DFT code, with our own scripts for the modes and their slopes", "known_error": "In our tests on 14 insulators without moments, half of 62 measured slopes, all under 10 cm⁻¹ per GPa, were met within 0.4, and nine in ten within 1.1."}, "notes": ["A Grüneisen parameter is −d ln ν/d ln V, and a slope is that times the frequency over the bulk modulus, both at zero pressure and 0 K.", "Polar modes are taken at their transverse frequencies.", "In our tests, two codes' Grüneisen parameters differed by up to 0.15 for lines above 170 cm⁻¹, and mostly by up to 0.4 for those from 90 to 150, and none under 90 was compared.", "The values leave out spin–orbit coupling.", "The remaining notes are on the crystal's structure and ground state.", "The gap in r²SCAN is typically 20 to 30% too narrow, by our tests."], "structure": {"cell": {"a": 8.537}, "sites": [["Mg", "24d", 0, 0.25, 0.25], ["Sn", "4a", 0, 0, 0], ["O", "8c", 0.25, 0.25, 0.25], ["O", "24e", 0.2391, 0, 0]], "relaxed_in": "r²SCAN", "starting_structure": "a guess, made by putting other elements into a known structure and scaling its cell"}, "values": {"highest_mode_slope_cm-1_per_GPa": 2.5, "highest_mode_gruneisen_parameter": 0.55, "least_gruneisen_parameter_of_modes_from_50_cm-1": 0.46, "modes": [{"frequency_cm-1": 179, "symmetry": "T2u", "allowed_in": "neither Raman nor infrared", "gruneisen_parameter": 2.39, "slope_cm-1_per_GPa": 3.1, "kinetic_energy_and_motion": "Mg 97%"}, {"frequency_cm-1": 195, "symmetry": "T1u", "allowed_in": "infrared", "gruneisen_parameter": 0.46, "slope_cm-1_per_GPa": 0.7, "kinetic_energy_and_motion": "Sn 49%, Mg 39%"}, {"frequency_cm-1": 255, "symmetry": "Eu", "allowed_in": "neither Raman nor infrared", "gruneisen_parameter": 2.17, "slope_cm-1_per_GPa": 4.0, "kinetic_energy_and_motion": "Mg 100%"}, {"frequency_cm-1": 308, "symmetry": "T2u", "allowed_in": "neither Raman nor infrared", "gruneisen_parameter": 1.3, "slope_cm-1_per_GPa": 2.9, "kinetic_energy_and_motion": "Mg 88%"}, {"frequency_cm-1": 310, "symmetry": "T1g", "allowed_in": "neither Raman nor infrared", "gruneisen_parameter": 2.5, "slope_cm-1_per_GPa": 5.6, "kinetic_energy_and_motion": "O 100%; stretches Mg–O"}, {"frequency_cm-1": 335, "symmetry": "T2g", "allowed_in": "Raman", "gruneisen_parameter": 1.96, "slope_cm-1_per_GPa": 4.7, "kinetic_energy_and_motion": "O 100%; stretches Mg–O"}, {"frequency_cm-1": 359, "symmetry": "T1u", "allowed_in": "infrared", "gruneisen_parameter": 2.01, "slope_cm-1_per_GPa": 5.2, "kinetic_energy_and_motion": "Mg 73%, O 26%; stretches Mg–O"}, {"frequency_cm-1": 371, "symmetry": "T1u", "allowed_in": "infrared", "gruneisen_parameter": 2.08, "slope_cm-1_per_GPa": 5.5, "kinetic_energy_and_motion": "Mg 63%, O 37%; stretches Mg–O"}, {"frequency_cm-1": 398, "symmetry": "T2u", "allowed_in": "neither Raman nor infrared", "gruneisen_parameter": 2.29, "slope_cm-1_per_GPa": 6.5, "kinetic_energy_and_motion": "O 85%; stretches Mg–O"}, {"frequency_cm-1": 432, "symmetry": "T1u", "allowed_in": "infrared", "gruneisen_parameter": 1.59, "slope_cm-1_per_GPa": 5.0, "kinetic_energy_and_motion": "O 50%, Mg 50%; stretches Mg–O"}, {"frequency_cm-1": 500, "symmetry": "Eg", "allowed_in": "Raman", "gruneisen_parameter": 0.61, "slope_cm-1_per_GPa": 2.2, "kinetic_energy_and_motion": "O 100%; stretches Sn–O"}, {"frequency_cm-1": 510, "symmetry": "T1u", "allowed_in": "infrared", "gruneisen_parameter": 0.85, "slope_cm-1_per_GPa": 3.1, "kinetic_energy_and_motion": "O 59%, Mg 33%"}, {"frequency_cm-1": 532, "symmetry": "A2u", "allowed_in": "neither Raman nor infrared", "gruneisen_parameter": 0.9, "slope_cm-1_per_GPa": 3.4, "kinetic_energy_and_motion": "Mg 100%"}, {"frequency_cm-1": 546, "symmetry": "T2g", "allowed_in": "Raman", "gruneisen_parameter": 1.1, "slope_cm-1_per_GPa": 4.3, "kinetic_energy_and_motion": "O 100%; stretches Mg–O"}, {"frequency_cm-1": 594, "symmetry": "T1u", "allowed_in": "infrared", "gruneisen_parameter": 0.66, "slope_cm-1_per_GPa": 2.8, "kinetic_energy_and_motion": "O 83%; stretches Sn–O"}, {"frequency_cm-1": 637, "symmetry": "A1g", "allowed_in": "Raman", "gruneisen_parameter": 0.55, "slope_cm-1_per_GPa": 2.5, "kinetic_energy_and_motion": "O 100%; stretches Sn–O"}], "bulk_modulus_GPa": 139}, "ground_state": {"method": "r²SCAN", "program": "dft", "energy_above_hull_meV_per_atom": 64, "magnetic_order": "none"}, "notes_on_the_results": {"notes": ["A separate calculation of its harmonic spectrum, by frozen waves, found no imaginary mode at its own wavevectors."]}, "run_times": {"this_property": ["r²SCAN relaxation in a fixed cell, 3 runs (15 atoms, 6×6×6 k-mesh): from 7 s (1 step) to 9 s (3 steps) on 4 vCPUs (AMD EPYC), summing to 25 s.", "r²SCAN DFPT Γ-point phonons with their ground state, 3 runs (15 atoms, 4×4×4 k-mesh): 15 to 16 s each on 16 vCPUs (AMD EPYC), summing to 47 s.", "Together these used 14 vCPU-minutes."]}}